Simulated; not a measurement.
{"formula": "Ge(TeO3)2", "space_group": "P2_1/c", "property": "point defect", "of": {"defect": "Sb on Te's site"}, "method": {"name": "DD-RSH-CAM supercell at one k-point, with the atoms held where r²SCAN left them after a search in PBEsol, and corrected for its size", "program": "VASP 6.6.1, with our DFT code for the band gap and the permittivities, and pydefect 0.10.1 for the correction", "known_error": "Seventeen donors' levels were 0.19 eV from measured ones on average, but the six deeper than 0.1 eV were 0.4 off and the worst 1.7."}, "notes": ["Charges from +3 to −1 were calculated, in a supercell of 72 atoms whose images lie 10.5 Å apart. There, at one mean-value k-point, away from Γ, VASP relaxed 15 defect structures with PBEsol, and then, with r²SCAN, the best at each charge that the defect held. A relaxation stops, often at its first step in the second functional, once it is predicted to gain under 4 meV more in the first or 8 meV in the second, and that gain is counted. One that runs out of steps may have up to 50 meV left. The size correction (after Kumagai and Oba) uses a static permittivity of 7.6 to 9.2 by axis.", "VASP then ran DD-RSH-CAM on six of the defect's structures and on the perfect cell, with the atoms held. Those are the states that were stable in r²SCAN or might become so, and the hybrid hasn't tested any other charge. The valence-band top is the perfect cell's highest level, moved by r²SCAN's step from its k-point to the true top, and the gap of 6.8 eV is DD-RSH-CAM's by our DFT code. These values leave out spin–orbit coupling, which narrows the ground state's gap by 0.09 eV. DD-RSH-CAM's share of exact exchange falls from 100% at short range to 27% at long range, which is the inverse of the crystal's electronic permittivity, and is half way between at 0.4 Å.", "Each charge's spin was chosen at a k-point that splits degenerate levels, and in PBEsol unless another came close there, so a higher one may be the true one. Only the nearest neighbours are listed, so longer bonds may be left out.", "The remaining notes are on the crystal's structure and ground state.", "The gap in r²SCAN is typically 20 to 30% too narrow, by our tests."], "caution": "Some of these results are doubtful; see the notes after them.", "values": {"host_band_gap_eV": 6.82, "stable_charges": [3, 0, -1], "transition_levels": [{"charges": "+3/0", "above_valence_band_eV": 1.58, "below_conduction_band_eV": 5.24}, {"charges": "0/-1", "above_valence_band_eV": 2.74, "below_conduction_band_eV": 4.08}]}, "structure": {"cell": {"a": 5.249, "b": 7.129, "c": 8.955, "beta": 124.51}, "sites": [["Ge", "2a", 0, 0, 0], ["Te", "4e", 0.3, 0.1565, 0.7804], ["O", "4e", 0.1867, 0.0877, 0.2383], ["O", "4e", 0.2742, 0.7076, 0.588], ["O", "4e", 0.2882, 0.1477, 0.9887]], "relaxed_in": "r²SCAN", "starting_structure": "a measured one from the Crystallography Open Database"}, "ground_state": {"method": "r²SCAN", "program": "our DFT code", "energy_above_hull_meV_per_atom": 0, "magnetic_order": "none"}, "notes_on_the_results": {"notes": ["As the Fermi level rises through the gap, the defect's charge goes from +3 to 0, then −1. (+3/0) lies 1.58 eV above the valence-band top and 5.24 eV below the conduction-band bottom. It takes more than one electron at once (negative U), and there the charge +2 lies 0.32 eV higher and +1 lies 0.20 eV higher. (0/−1) lies 2.74 eV above the valence-band top and 4.08 eV below the conduction-band bottom.", "Counting from the valence-band top, the study from r²SCAN's energies, in HSE06's gap of 5.4 eV, has (+3/+1) at 0.53 eV; (+1/0) unsettled at 0.59 eV; (0/−1) at 2.11 eV. That puts (+3/+1) 4.85 eV and (0/−1) 3.27 eV below HSE06's conduction-band bottom. That study's energy at a charge of 0 isn't plain r²SCAN's, whose self-interaction tends to spread a carrier. The trapped hole's energy is taken from its orbital, as calculated in the same structure without that carrier.", "At a charge of −1, it has 3 O at 1.97 to 2.01 Å, where Te had 3 O at 1.89 Å. At a charge of 0, with one unpaired electron and 90% of the atoms' spin on one Sb and three O, it has 3 O at 1.90 to 1.93 Å, where Te had 3 O at 1.89 Å. At a charge of +3, with two unpaired electrons and 97% of the atoms' spin on two O, it has 3 O at 1.96 to 2.23 Å, where Te had 3 O at 1.89 Å (of which 2 O are now 3.05 to 3.36 Å away), and lies 1.2 Å off the site, and one O atom has moved 1.6 Å off its site, and two O have formed a bond of 1.23 Å.", "At a charge of +3, DD-RSH-CAM leaves a force of 3.9 eV/Å, net of any in the perfect cell, on an atom, so that state might gain up to some tenths of an eV by relaxing. With self-interaction taken out, the study in r²SCAN traps a hole 2.11 eV from the valence-band top, at a charge of 0. Methods can differ by half an eV or more on such a carrier, even on one structure.", "In the study in r²SCAN, the last hole at a charge of +3 is bound hardly more deeply, if at all, than one that traps itself in the perfect crystal, which gains 0.50 eV with its self-interaction avoided. So it may belong or pass to the host, and that charge may not be stable. In our tests on nine oxides of Zn, Cd or main-group metals, DD-RSH-CAM's gap was always wider than the measured one, by 0.7 eV on average. So this gap may be too wide, and levels may lie nearer one edge or both than is given."]}, "run_times": {"this_property": ["Our DFT code, r²SCAN DFPT permittivity and Born charges with their ground state (18 atoms, 36 k-points, further k-points of its own for the field's response): 12 s on 16 vCPUs (AMD EPYC).", "Our DFT code, RPA@r²SCAN dielectric matrix at one q-point with its ground state (18 atoms, 2 k-points, 1,152 empty bands, 150 eV screening cutoff): 29 s on 16 vCPUs (AMD EPYC).", "Our DFT code, DD-RSH-CAM single point (18 atoms, 24 k-points): 55 s on 16 vCPUs (AMD EPYC).", "Our DFT code, DD-RSH-CAM's screened stand-in single point with band energies (18 atoms, 24 k-points, bands at 4 k-points): 1.9 min on 16 vCPUs (AMD EPYC).", "Our DFT code, r²SCAN single point (18 atoms, 36 k-points): 9 s on 4 vCPUs (AMD EPYC).", "Our DFT code, HSE06 single point with band energies (18 atoms, 24 k-points, bands at 4 k-points): 73 s on 16 vCPUs (AMD EPYC).", "Our DFT code, r²SCAN single point with band energies (18 atoms, 64 k-points, bands at 4 k-points): 19 s on 4 vCPUs (AMD EPYC).", "Our DFT code, r²SCAN DFPT Γ-point phonons, permittivity and Born charges with their ground state (18 atoms, 36 k-points, further k-points of its own for the field's response): 38 s on 16 vCPUs (AMD EPYC).", "pydefect, finite-size charge corrections, 27 runs: 2 to 4 s each on 4 vCPUs, summing to 67 s.", "Its runs, timed or not, include those on the perfect crystal, and the semilocal search for the defect's structures."]}}